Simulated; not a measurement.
{"material": "TiN(001) on MgO(001) (rock salt structure)", "family": "metal films on oxides and halides", "design": {"metal": "TiN(001)", "substrate": "MgO(001)"}, "interface": "TiN(001) on MgO(001) (rock salt structure)", "metal_structure": "rock salt", "model": "A clean film on a clean face, at 0 K. It is strained to a common cell with at least six of its atoms to a layer, and never to a smaller one or a multiple of that, even where the two lattices match, so it usually meets the face at many different sites. The work of adhesion is the work to part them, or twice the metal's surface energy if that is less. The contact angle follows from it by the Young–Dupré equation.", "method": "r²SCAN+rVV10 with PAW at 450 eV, in the DFT code. The learned potential PET-MAD searched for the face's reconstruction and the film's placing, and DFT relaxed the lowest that it found, with the ceramic's lower half held and the film's outer layers rigid. There is no dipole correction. Each material's crystal and surface energy, and an insulator's band edges, were calculated once beforehand, and aren't among this design's timed runs.", "check_against_measurements": {"summary": "The work of adhesion was compared with published wetting, mostly read at second hand (Harding 1970, Ogino 1973, Li 1992, Gladkikh 2015, and others). Nearly all is of liquid drops, whose works were divided by 0.78, the median ratio of the liquids' measured tensions to the calculated surface energies. On 46 pairs, changes were 0.73 J/m² off, against 0.84 for predicting none, but changes of substrate alone were no better than predicting none, and Fe, Co and Ni on silica came out about 1 J/m² too low. So the least change is supported only for a change of metal. A single contact angle, fitted to all pairs, does better, at 0.60. Pairs that reacted in the laboratory were left out, though some are allowed here, such as Ti on MgO. The angle was not scored, and the height and the barrier are unchecked. Three pairs that were found later, on Y₂O₃ and BaTiO₃, were missed by 0.4 to 0.6 J/m², and leave those figures nearly as they are. Only 16 of the listed crystals were compared, so the rest are unchecked, as are films of Sb, Bi and compounds.", "properties": {"work of adhesion": {"bar": "missed, with an error in a change of 0.73 J/m² where at most 0.45 was allowed, and 73% of signs right where 80% were needed", "least_change_taken_as_resolved": "0.8 J/m²"}}, "failed": {"a work of adhesion's change between two substrates": "an error in a change of 0.68 J/m², against a bar of 0.45 and 0.60 for predicting no change"}}, "warnings": ["The film is perfectly ordered, and none of its elements is let gather at a face. Its contact angle is only formal."], "work_of_adhesion_J_per_m2": 0.55, "work_to_part_J_per_m2": 0.55, "work_to_part_before_sides_relax_J_per_m2": 0.59, "work_to_part_by_PET_MAD_J_per_m2": 0.24, "given_back_as_sides_relax_J_per_m2": {"film": 0.02, "ceramic": 0.02}, "contact_angle_degrees": 134, "metal_surface_energy_J_per_m2": 1.78, "ceramic_surface_energy_mean_of_both_faces_J_per_m2": 1.26, "first_layer_above_highest_ceramic_atom_angstrom": 2.96, "first_layer_to_nearest_ceramic_atom": {"N–O": {"least_angstrom": 3.12, "mean_angstrom": 3.23, "film_atoms": 5, "film_atoms_near_the_least": 4, "near_means_within_angstrom": 0.35}, "N–Mg": {"least_angstrom": 2.92, "mean_angstrom": 3.23, "film_atoms": 5, "film_atoms_near_the_least": 2, "near_means_within_angstrom": 0.35}, "Ti–O": {"least_angstrom": 2.99, "mean_angstrom": 3.33, "film_atoms": 5, "film_atoms_near_the_least": 2, "near_means_within_angstrom": 0.35}, "Ti–Mg": {"least_angstrom": 3.3, "mean_angstrom": 3.39, "film_atoms": 5, "film_atoms_near_the_least": 5, "near_means_within_angstrom": 0.35}}, "in_the_top_angstrom_of_a_cell_of_the_bare_face": "1 O and 1 Mg", "area_angstrom2": 44.0, "film_principal_strains": [-0.0071, -0.0071], "angle_as_laid_between_film_shortest_in_plane_bond_and_face_shortest_repeat_degrees": 8.1, "k_mesh": [4, 4, 1], "electron_barrier_with_HSE06_edges_eV": 2.78, "ceramic_HSE06_gap_on_its_mesh_eV": 6.61, "barrier_range_over_the_middle_atoms_eV": 0.19, "barrier_definition": "The bulk's HSE06 conduction edge, lined up on the electrostatic potential at the slab's middle atoms, less the slab's r²SCAN+rVV10 Fermi level. The range is the span of those atoms' line-ups. That span is between single sites of a thin, relaxed slab, and isn't the mean's error. In 173 test designs the innermost atoms alone moved the mean by at most about 0.25 eV.", "bulk_HSE06_and_r2SCAN_edges_seconds_on_16_CPUs": 3, "structure_relaxed_by_PET_MAD": {"cell_angstrom": [[2.966, 5.933, 0.0], [-5.933, 2.966, 0.0], [0.0, 0.0, 26.772]], "elements": ["O", "O", "O", "O", "O", "Mg", "Mg", "Mg", "Mg", "Mg", "O", "O", "O", "O", "O", "Mg", "Mg", "Mg", "Mg", "Mg", "O", "O", "O", "O", "O", "Mg", "Mg", "Mg", "Mg", "Mg", "O", "O", "O", "O", "O", "Mg", "Mg", "Mg", "Mg", "Mg", "Ti", "Ti", "Ti", "Ti", "Ti", "N", "N", "N", "N", "N", "Ti", "Ti", "Ti", "Ti", "Ti", "N", "N", "N", "N", "N", "Ti", "Ti", "Ti", "Ti", "Ti", "N", "N", "N", "N", "N", "Ti", "Ti", "Ti", "Ti", "Ti", "N", "N", "N", "N", "N"], "positions_angstrom": [[-1.483, 4.45, 5.5], [-1.483, 7.416, 5.5], [-4.45, 4.45, 5.5], [1.483, 4.45, 5.5], [-1.483, 1.483, 5.5], [-2.966, 2.966, 5.54], [-2.966, 5.933, 5.54], [2.966, 5.933, 5.54], [0.0, 2.966, 5.54], [0.0, 5.933, 5.54], [-2.966, 2.966, 7.622], [-2.966, 5.933, 7.622], [0.0, 0.0, 7.622], [-0.0, 2.966, 7.622], [-0.0, 5.933, 7.622], [-1.483, 4.45, 7.622], [-1.483, 7.416, 7.622], [-4.45, 4.45, 7.622], [1.483, 4.45, 7.622], [-1.483, 1.483, 7.622], [-1.475, 4.457, 9.73], [-1.476, 7.405, 9.73], [-4.445, 4.45, 9.716], [1.48, 4.456, 9.728], [-1.492, 1.478, 9.728], [-2.968, 2.972, 9.725], [-2.975, 5.931, 9.724], [0.007, 0.006, 9.727], [0.005, 2.957, 9.728], [0.005, 5.932, 9.716], [-2.96, 2.977, 11.82], [-2.978, 5.94, 11.833], [0.016, 0.001, 11.809], [-0.001, 2.951, 11.815], [0.009, 5.926, 11.933], [-1.472, 4.446, 11.81], [-1.49, 7.404, 11.813], [-4.444, 4.443, 11.858], [1.494, 4.456, 11.818], [-1.491, 1.494, 11.827], [-1.002, 12.33, 15.031], [-3.384, 10.558, 15.038], [-5.768, 8.774, 14.99], [-5.171, 12.912, 15.04], [-1.614, 8.185, 15.046], [-1.315, 10.258, 14.802], [-3.688, 8.468, 14.861], [-3.096, 12.636, 14.869], [-5.454, 10.847, 14.85], [-1.9, 6.109, 14.861], [-1.9, 6.1, 17.035], [-1.314, 10.257, 17.036], [-3.695, 8.475, 17.033], [-3.09, 12.635, 17.034], [-5.465, 10.841, 17.035], [-1.012, 12.331, 17.025], [-3.387, 10.553, 17.029], [-5.762, 8.772, 17.012], [-5.169, 12.922, 17.028], [-1.61, 8.179, 17.031], [-1.013, 12.334, 19.16], [-3.386, 10.554, 19.16], [-5.76, 8.774, 19.16], [-5.166, 12.927, 19.16], [-1.606, 8.18, 19.16], [-1.31, 10.257, 19.16], [-3.683, 8.477, 19.16], [-3.09, 12.63, 19.16], [-5.463, 10.85, 19.16], [-1.903, 6.104, 19.16], [-1.903, 6.104, 21.272], [-1.31, 10.257, 21.272], [-3.683, 8.477, 21.272], [-3.09, 12.63, 21.272], [-5.463, 10.85, 21.272], [-1.013, 12.334, 21.272], [-3.386, 10.554, 21.272], [-5.76, 8.774, 21.272], [-5.166, 12.927, 21.272], [-1.606, 8.18, 21.272]]}, "structure_relaxed_by_DFT": {"cell_angstrom": [[2.966, 5.933, 0.0], [-5.933, 2.966, 0.0], [0.0, 0.0, 26.772]], "elements": ["O", "O", "O", "O", "O", "Mg", "Mg", "Mg", "Mg", "Mg", "O", "O", "O", "O", "O", "Mg", "Mg", "Mg", "Mg", "Mg", "O", "O", "O", "O", "O", "Mg", "Mg", "Mg", "Mg", "Mg", "O", "O", "O", "O", "O", "Mg", "Mg", "Mg", "Mg", "Mg", "Ti", "Ti", "Ti", "Ti", "Ti", "N", "N", "N", "N", "N", "Ti", "Ti", "Ti", "Ti", "Ti", "N", "N", "N", "N", "N", "Ti", "Ti", "Ti", "Ti", "Ti", "N", "N", "N", "N", "N", "Ti", "Ti", "Ti", "Ti", "Ti", "N", "N", "N", "N", "N"], "positions_angstrom": [[-1.483, 4.45, 5.5], [-1.483, 7.416, 5.5], [-4.45, 4.45, 5.5], [1.483, 4.45, 5.5], [-1.483, 1.483, 5.5], [-2.966, 2.966, 5.54], [-2.966, 5.933, 5.54], [2.966, 5.933, 5.54], [0.0, 2.966, 5.54], [0.0, 5.933, 5.54], [-2.966, 2.966, 7.622], [-2.966, 5.933, 7.622], [0.0, 0.0, 7.622], [0.0, 2.966, 7.622], [0.0, 5.933, 7.622], [-1.483, 4.45, 7.622], [-1.483, 7.416, 7.622], [-4.45, 4.45, 7.622], [1.483, 4.45, 7.622], [-1.483, 1.483, 7.622], [-1.475, 4.457, 9.733], [-1.477, 7.404, 9.733], [-4.446, 4.449, 9.722], [1.479, 4.457, 9.731], [-1.494, 1.478, 9.731], [-2.97, 2.974, 9.733], [-2.978, 5.929, 9.732], [0.008, 0.007, 9.735], [0.006, 2.954, 9.735], [0.004, 5.931, 9.715], [-2.961, 2.977, 11.847], [-2.982, 5.939, 11.855], [0.014, 0.0, 11.835], [-0.003, 2.95, 11.836], [0.007, 5.926, 11.944], [-1.468, 4.447, 11.806], [-1.489, 7.401, 11.806], [-4.445, 4.443, 11.882], [1.49, 4.459, 11.818], [-1.496, 1.492, 11.822], [-0.995, 12.326, 14.984], [-3.378, 10.565, 14.992], [-5.77, 8.778, 14.925], [-5.18, 12.91, 14.998], [-1.616, 8.197, 15.004], [-1.315, 10.26, 14.791], [-3.688, 8.47, 14.847], [-3.096, 12.637, 14.852], [-5.455, 10.849, 14.837], [-1.901, 6.111, 14.845], [-1.898, 6.105, 16.997], [-1.311, 10.26, 17.003], [-3.692, 8.477, 16.996], [-3.09, 12.639, 16.995], [-5.462, 10.844, 16.998], [-1.013, 12.335, 16.991], [-3.387, 10.556, 16.994], [-5.761, 8.775, 16.97], [-5.167, 12.927, 16.997], [-1.609, 8.182, 16.999], [-1.015, 12.333, 19.125], [-3.388, 10.553, 19.125], [-5.761, 8.774, 19.125], [-5.168, 12.927, 19.125], [-1.608, 8.18, 19.125], [-1.312, 10.257, 19.125], [-3.685, 8.477, 19.125], [-3.092, 12.63, 19.125], [-5.465, 10.85, 19.125], [-1.905, 6.104, 19.125], [-1.905, 6.104, 21.238], [-1.312, 10.257, 21.238], [-3.685, 8.477, 21.238], [-3.092, 12.63, 21.238], [-5.465, 10.85, 21.238], [-1.015, 12.333, 21.238], [-3.388, 10.553, 21.238], [-5.761, 8.774, 21.238], [-5.168, 12.927, 21.238], [-1.608, 8.18, 21.238]]}, "run_times": ["search of a film's placings with PET-MAD (80 atoms): 35 s on 16 vCPUs (Intel Xeon).", "r²SCAN+rVV10 relaxation of a slab, 5 runs (40 to 80 atoms): 27 to 102 s each on 16 vCPUs (AMD EPYC, Intel Xeon).", "r²SCAN+rVV10 levels of a slab (80 atoms): 30 s on 16 vCPUs (AMD EPYC)."]}